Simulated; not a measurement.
{"formula": "BaI2", "space_group": "Pnma", "property": "relaxed structure and ground state", "method": {"name": "RPBE", "program": "dft", "in_general": "The crystal is relaxed with density functional theory in a plane-wave PAW code, using RPBE, a GGA functional, with spin. DFT starts from a learned potential's guess (PET-MAD or PET-OMat) where that lies near the starting structure, and from the starting structure too where the guess goes far. A few collinear magnetic orders are tried wherever a moment survives, and the relaxation keeps the starting symmetry unless such an order lowers it. All this is at 0 K, for perfectly ordered crystals, without zero-point energy, spin–orbit coupling, a Hubbard U or long-range dispersion forces.", "caveats": ["Spin–orbit coupling, which is left out, may narrow this gap. In our tests on 207 iodides, pooled over methods from PBE and r²SCAN to hybrids and G₀W₀, it took 0.2 eV off the gap in the median, and up to 0.5."]}, "values": {"volume_Å3_per_atom": 49.52, "density_g_per_cm3": 4.37, "formation_energy_eV_per_atom": -1.786, "band_gap_eV": 3.89, "least_direct_gap_eV": 3.89, "magnetic_order": "none"}, "structure": {"cell": {"a": 9.094, "b": 5.678, "c": 11.508}, "sites": [["Ba", "4c", 0.238, 0.25, 0.0865], ["I", "4c", -0.0069, 0.25, 0.8498], ["I", "4c", 0.136, 0.25, 0.406]], "relaxed_in": "RPBE", "starting_structure": "a measured one from the Crystallography Open Database", "before_relaxation": {"space_group": "Pnma", "cell": {"a": 8.922, "b": 5.304, "c": 10.695}, "sites": [["Ba", "4c", 0.2366, 0.25, 0.1215], ["I", "4c", 0.029, 0.25, 0.8387], ["I", "4c", 0.1393, 0.25, 0.4265]]}}, "measured": ["Measured at an unlisted temperature: a = 8.922 Å, b = 5.304 Å and c = 10.695 Å (Brackett et al., Journal of Physical Chemistry 67, 2132, 1963; COD 1527184). The relaxed volume is 17.4% larger. In the measured cell, the relaxed fractional coordinates put the farthest atom 0.38 Å from its measured place. One Ba atom's nearest neighbours in the measured crystal include I at 3.38 Å, and in the relaxed one those two lie 3.79 Å apart."], "notes_on_the_results": {"notes": ["Relaxed BaI₂: space group Pnma, 12 atoms in the primitive cell, 49.52 Å³ per atom, 4.37 g/cm³", "Neighbours: Ba has 7 I at 3.52 to 3.79 Å. I1 has 3 Ba (1 at 3.52 and 2 at 3.61 Å). I2 has 4 Ba (1 at 3.62, 2 at 3.70 and 1 at 3.79 Å).", "Formation energy: −1.786 eV per atom, from bcc Ba (space group Im-3m) and solid I₂ (space group Cmce).", "Magnetism: no moments survive from a start with parallel spins.", "Band gap (RPBE): 3.89 eV, direct, at Γ. The valence bands are as high at a point near k = (0.25, 0, 0), to within 0.01 eV. Spin–orbit coupling, which is left out, may narrow this gap. In our tests on 207 iodides, pooled over methods from PBE and r²SCAN to hybrids and G₀W₀, it took 0.2 eV off the gap in the median, and up to 0.5. Here k is in the reciprocal axes of the conventional cell."]}, "run_times": {"this_calculation": ["RPBE single point (12 atoms, 24 k-points, spin-polarised): 16 s on 4 vCPUs (AMD EPYC).", "RPBE relaxation, 2 runs (12 atoms): 9 s (16 k-points, 2 steps) and 22 s (24 k-points, 8 steps) on 4 vCPUs (AMD EPYC).", "RPBE relaxation (12 atoms, 72 k-points, 2 steps): 7 s on 16 vCPUs (AMD EPYC).", "RPBE single point with band energies, 2 runs (12 atoms, 16 k-points): 9 s (bands at 12 k-points) and 23 s (bands at 42 k-points) on 4 vCPUs (AMD EPYC).", "Together these used 7.1 vCPU-minutes."]}}